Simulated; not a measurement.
{"formula": "CsAg2Ca2F7", "space_group": "I4/mmm", "property": "relaxed structure and formation energy", "method": {"name": "r²SCAN", "program": "dft", "known_error": "On oxides and halides in our tests, it missed measured formation enthalpies by 0.07 eV per atom and volumes by 1% on average. Its competing phases and elements may have used any of our builds. Put on one zero, their energies agreed within 0.13 meV per atom in nine of ten, but about one magnetic run in fifty ended in another state."}, "notes": ["The hull is built from a list of measured and predicted phases of these elements, in the same method. Most of those were relaxed by a learned potential and then loosely by DFT, which in a few left the potential's cell as it was.", "In our tests the cohesive energies of 22 transition metals missed by 0.4 eV per atom on average, and a compound carries its elements' errors in proportion.", "A label such as F1 counts that element's sites, in the structure's order.", "The formation energy is relative to bcc Cs, fcc Ag, fcc Ca and F₂ molecules.", "Our list of phases has no other structure of this formula, so none was compared.", "r²SCAN puts Cu's and Ag's filled d levels too high, so such a compound's gap is typically 1 to 2 eV too narrow, and can close."], "structure": {"cell": {"a": 4.596, "c": 19.86}, "sites": [["Cs", "2a", 0, 0, 0], ["Ag", "4d", 0, 0.5, 0.25], ["Ca", "4e", 0, 0, 0.3886], ["F", "2b", 0, 0, 0.5], ["F", "4e", 0, 0, 0.2758], ["F", "8g", 0, 0.5, 0.1147]], "relaxed_in": "r²SCAN", "before_relaxation": {"source": "a calculated one from the Alexandria database", "space_group": "Immm", "cell": {"a": 4.526, "b": 4.714, "c": 20.856}, "sites": [["Cs", "2a", 0, 0, 0], ["Ag", "4j", 0.5, 0, 0.2325], ["Ca", "4i", 0, 0, 0.3921], ["F", "2c", 0.5, 0.5, 0], ["F", "4i", 0, 0, 0.281], ["F", "4j", 0.5, 0, 0.1125], ["F", "4j", 0.5, 0, 0.3935]]}}, "values": {"formation_energy_eV_per_atom": -2.934, "energy_above_hull_meV_per_atom": 76, "cohesive_energy_eV_per_atom": 4.33, "band_gap_eV": 1.94, "gap_is_direct": false, "least_direct_gap_eV": 2.79, "density_g_per_cm3": 4.45, "volume_Å3_per_atom": 17.48, "magnetic_order": "none", "dimensions_of_bonding": 3, "is_polar": false, "nearest_neighbours_Å": {"Ca–F": 2.21, "Ag–F": 2.35, "Cs–F": 3.24}, "neighbours": {"Cs": "12 F (8 at 3.24 and 4 at 3.25 Å) [CsF₁₂ cuboctahedron]", "Ag": "6 F (4 at 2.35 and 2 at 2.69 Å)", "Ca": "6 F (1 at 2.21, 1 at 2.24 and 4 at 2.30 Å) [CaF₆ octahedron]", "F1": "2 Ca at 2.21 Å (180° apart) and 4 Cs at 3.25 Å", "F2": "1 Ca at 2.24 Å and 4 Ag at 2.35 Å", "F3": "2 Ca at 2.30 Å (177° apart), 1 Ag at 2.69 Å and 2 Cs at 3.24 Å"}, "shortest_distances_of_other_pairs_Å": {"Ag–Ag": 3.25, "Ag–Ca": 3.59, "Cs–Ca": 3.93}, "lowest_mixture_of_other_formulas": [{"formula": "CaF2", "space_group": "Fm-3m", "share_of_atoms": 0.333, "formation_energy_eV_per_atom": -4.245, "structure_is_from": "the Materials Project"}, {"formula": "CsCaF3", "space_group": "Pm-3m", "share_of_atoms": 0.278, "formation_energy_eV_per_atom": -3.74, "structure_is_from": "the Materials Project"}, {"formula": "Ag5F4", "space_group": "C2/m", "share_of_atoms": 0.25, "formation_energy_eV_per_atom": -1.064, "structure_is_from": "our own calculations"}, {"formula": "CsAgF3", "space_group": "I4/mcm", "share_of_atoms": 0.139, "formation_energy_eV_per_atom": -2.085, "structure_is_from": "the Materials Project"}], "energy_above_that_mixture_meV_per_atom": 76}, "notes_on_the_results": {"notes": ["DFT reaches this structure both by itself and after a learned potential has taken the relaxation's first steps. No distortion of lower symmetry was looked for, except any that an order of spins or orbitals brings, so the crystal may be unstable against one.", "The crystal's relaxation began in space group Immm with 12 atoms in the primitive cell, and ended within 0.03 Å of the higher symmetry of space group I4/mmm.", "Through its 6 F, Ag shares edges with 4 Ag and 4 Ca, and corners with 4 Ag (Ag–F–Ag 155°). Through its 6 F, Ca shares edges with 4 Ag, and corners with 5 Ca (Ca–F–Ca 177 to 180°). That count leaves out Cs.", "No moments survive from a start with parallel spins.", "The band gap is indirect, from the zone-boundary point k = (0.5, 0.5, 0) to Γ. The least direct gap lies at Γ. Here k is in the reciprocal axes of the conventional cell."]}, "run_times": {"relaxation_and_ground_state": ["The learned potential PET-MAD, first guess at the structure, which DFT may not use (12 atoms): 12 s on 4 vCPUs (AMD EPYC).", "r²SCAN single point, 2 runs (12 atoms, 48 k-points, spin-polarised): 17 s each on 4 vCPUs (Intel Xeon).", "r²SCAN relaxation, 2 runs (12 atoms, 8 steps): 20 s (25 k-points) and 26 s (48 k-points) on 4 vCPUs (Intel Xeon).", "r²SCAN relaxation (12 atoms, 200 k-points, 2 steps): 14 s on 16 vCPUs (Intel Xeon).", "r²SCAN single point with band energies, 3 runs (12 atoms, 48 k-points): from 10 s (bands at 19 k-points) to 29 s (bands at 78 k-points) on 4 vCPUs (Intel Xeon), summing to 54 s.", "Together these used 13 vCPU-minutes."]}}